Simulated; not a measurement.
{"formula": "C15H10O6Zn", "space_group": "P2/c", "property": "electric field gradients and quadrupole couplings", "method": {"name": "r²SCAN+rVV10", "program": "dft", "known_error": "In our tests on 74 crystals, 83 quadrupole couplings of various elements lay typically 10% from the measured ones, and within 25% four times in five, though small ones can be far off."}, "notes": ["The gradients are for atoms at rest. Vzz is the tensor's principal value of largest size. A coupling is the size of eQVzz/h, for the isotope's tabulated quadrupole moment Q (Stone, IAEA, INDC(NDS)-0833, 2021). A site's number counts its element's sites in the structure's order.", "Our tests had no ²H. Where water or a CH₃, NH₃ or NH₄ group turns, a measured coupling is an average, and can be far smaller.", "The remaining notes are on the crystal's structure and ground state.", "The gap in r²SCAN+rVV10 is typically 20 to 30% too narrow, by our tests."], "values": {"sites": {"Zn": {"Vzz_1e21_V_per_m2": -5.58, "asymmetry": 0.5, "Vzz_axis": "at 18° to its shortest bond (to O)", "isotope": "67Zn", "quadrupole_coupling_size_MHz": 16.4, "highest_NQR_line_MHz": 4.72}, "H1": {"Vzz_1e21_V_per_m2": 3.17, "asymmetry": 0.14, "isotope": "2H", "quadrupole_coupling_size_MHz": 0.219, "highest_NQR_line_MHz": 0.172}, "H2": {"Vzz_1e21_V_per_m2": 2.85, "asymmetry": 0.05, "isotope": "2H", "quadrupole_coupling_size_MHz": 0.197, "highest_NQR_line_MHz": 0.15}, "H3": {"Vzz_1e21_V_per_m2": 2.85, "asymmetry": 0.04, "isotope": "2H", "quadrupole_coupling_size_MHz": 0.197, "highest_NQR_line_MHz": 0.149}, "H4": {"Vzz_1e21_V_per_m2": 2.84, "asymmetry": 0.04, "isotope": "2H", "quadrupole_coupling_size_MHz": 0.197, "highest_NQR_line_MHz": 0.15}, "H5": {"Vzz_1e21_V_per_m2": 2.9, "asymmetry": 0.06, "isotope": "2H", "quadrupole_coupling_size_MHz": 0.201, "highest_NQR_line_MHz": 0.154}, "C1": {"Vzz_1e21_V_per_m2": 4.62, "asymmetry": 0.12}, "C2": {"Vzz_1e21_V_per_m2": 3.96, "asymmetry": 0.46}, "C3": {"Vzz_1e21_V_per_m2": 2.58, "asymmetry": 0.55}, "C4": {"Vzz_1e21_V_per_m2": 3.36, "asymmetry": 0.12}, "C5": {"Vzz_1e21_V_per_m2": 3.37, "asymmetry": 0.09}, "C6": {"Vzz_1e21_V_per_m2": 3.47, "asymmetry": 0.13}, "C7": {"Vzz_1e21_V_per_m2": 3.28, "asymmetry": 0.11}, "C8": {"Vzz_1e21_V_per_m2": 2.67, "asymmetry": 0.39}, "O1": {"Vzz_1e21_V_per_m2": -14.4, "asymmetry": 0.5, "isotope": "17O", "quadrupole_coupling_size_MHz": 8.92, "highest_NQR_line_MHz": 2.56}, "O2": {"Vzz_1e21_V_per_m2": -18.4, "asymmetry": 0.27, "isotope": "17O", "quadrupole_coupling_size_MHz": 11.4, "highest_NQR_line_MHz": 3.37}, "O3": {"Vzz_1e21_V_per_m2": -14.3, "asymmetry": 0.54, "isotope": "17O", "quadrupole_coupling_size_MHz": 8.83, "highest_NQR_line_MHz": 2.52}, "O4": {"Vzz_1e21_V_per_m2": -11.0, "asymmetry": 0.78, "isotope": "17O", "quadrupole_coupling_size_MHz": 6.8, "highest_NQR_line_MHz": 1.86}}}, "structure": {"cell": {"a": 14.415, "b": 6.365, "c": 6.894, "beta": 103.81}, "sites": [["Zn", "2e", 0, 0.1878, 0.25], ["H", "4g", 0.0287, 0.4073, 0.8606], ["H", "4g", 0.172, 0.4689, 0.1417], ["H", "4g", 0.3019, 0.0885, 0.4778], ["H", "4g", 0.3323, 0.3682, 0.7559], ["H", "4g", 0.461, 0.0704, 0.0961], ["C", "2f", 0.5, 0.4757, 0.25], ["C", "4g", 0.1309, 0.0863, 0.9778], ["C", "4g", 0.2272, 0.1804, 0.052], ["C", "4g", 0.2356, 0.3834, 0.1315], ["C", "4g", 0.309, 0.0683, 0.0406], ["C", "4g", 0.3248, 0.4735, 0.1969], ["C", "4g", 0.3985, 0.1581, 0.1088], ["C", "4g", 0.4073, 0.3617, 0.1875], ["O", "2e", 0, 0.497, 0.25], ["O", "2f", 0.5, 0.6685, 0.25], ["O", "4g", 0.0574, 0.1907, 0.9892], ["O", "4g", 0.1259, 0.0952, 0.4014]], "relaxed_in": "r²SCAN+rVV10", "starting_structure": "a measured one from the Crystallography Open Database"}, "ground_state": {"method": "r²SCAN+rVV10", "program": "dft", "energy_above_hull_meV_per_atom": 181, "magnetic_order": "none"}, "notes_on_the_results": {"notes": ["The remaining notes are on the crystal's structure and ground state.", "Its volume ends 5% smaller than in the measured structure from which it began. The calculation leaves out thermal and zero-point expansion."]}, "run_times": {"this_property": ["r²SCAN+rVV10 single point with electric field gradients (64 atoms, 72 k-points): 25 s on 16 vCPUs (AMD EPYC)."]}}